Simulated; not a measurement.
{"formula": "Pd5Sn7", "space_group": "C2", "property": "electric field gradients and quadrupole couplings", "method": {"name": "r²SCAN", "program": "our DFT code", "known_error": "In our tests on 74 crystals, 83 quadrupole couplings of various elements lay typically 10% from the measured ones, and within 25% four times in five, though small ones can be far off."}, "notes": ["The gradients are for atoms at rest. Vzz is the tensor's principal value of largest size. A coupling is the size of eQVzz/h, for the isotope's tabulated quadrupole moment Q (Stone, IAEA, INDC(NDS)-0833, 2021). A site's number counts its element's sites in the structure's order.", "Spin–orbit coupling is left out, which can move the gradients at and beside Sn. In our tests it moved some heavy elements' by next to nothing, and Bi's in Bi₂Se₃ by over half."], "caution": "Some of these results are doubtful; see the notes after them.", "structure": {"cell": {"a": 13.134, "b": 4.364, "c": 9.601, "beta": 111.33}, "sites": [["Pd", "2a", 0, 0, 0], ["Pd", "4c", 0.1167, 0.0242, 0.3194], ["Pd", "4c", 0.1289, 0.0114, 0.8057], ["Sn", "2b", 0, 0.8577, 0.5], ["Sn", "4c", 0.0066, 0.5096, 0.8246], ["Sn", "4c", 0.2295, 0.0132, 0.1189], ["Sn", "4c", 0.2463, 0.0279, 0.6198]], "relaxed_in": "r²SCAN", "starting_structure": "a calculated one from the Materials Project"}, "values": {"sites": {"Pd1": {"Vzz_1e21_V_per_m2": 4.65, "asymmetry": 0.82, "Vzz_axis": "along b", "isotope": "105Pd", "quadrupole_coupling_size_MHz": 74.3, "highest_NQR_line_MHz": 20.2}, "Pd2": {"Vzz_1e21_V_per_m2": -1.33, "asymmetry": 0.88, "Vzz_axis": "towards a neighbouring Pd", "isotope": "105Pd", "quadrupole_coupling_size_MHz": 21.2, "highest_NQR_line_MHz": 5.71}, "Pd3": {"Vzz_1e21_V_per_m2": -1.53, "asymmetry": 0.52, "Vzz_axis": "at 21° to its shortest bond (to Sn)", "isotope": "105Pd", "quadrupole_coupling_size_MHz": 24.4, "highest_NQR_line_MHz": 6.98}, "Sn1": {"Vzz_1e21_V_per_m2": -17.6, "asymmetry": 0.78}, "Sn2": {"Vzz_1e21_V_per_m2": -20.4, "asymmetry": 0.12}, "Sn3": {"Vzz_1e21_V_per_m2": -7.98, "asymmetry": 0.21}, "Sn4": {"Vzz_1e21_V_per_m2": -3.83, "asymmetry": 0.29}}}, "ground_state": {"method": "r²SCAN", "program": "our DFT code", "energy_above_hull_meV_per_atom": 43, "magnetic_order": "none"}, "notes_on_the_results": {"notes": ["At Pd2, a coarser mesh of k-points changes the gradient by 7%.", "By Löwdin's projections, Pd1's d orbitals hold 9.37 electrons, and dxy + dx²−y² − (dxz + dyz)/2 − dz² is +0.04, with z along the axis of Vzz; Pd2's d orbitals hold 9.34 electrons, and dxy + dx²−y² − (dxz + dyz)/2 − dz² is −0.01, with z along the axis of Vzz; Pd3's d orbitals hold 9.34 electrons, and dxy + dx²−y² − (dxz + dyz)/2 − dz² is +0.01, with z along the axis of Vzz. These counts move charge from anions to cations, so they compare only between sites with like neighbours, and to about 0.03 electron. A positive imbalance makes Vzz more positive, but uneven p orbitals, which aren't counted, often outweigh it.", "The gradient at Pd1, Pd2 and Pd3 is what is left of large parts that cancel. In our repeats of gradients over 0.3 × 10²¹ V/m² that passed our other checks, our DFT code's and VASP's sizes differed by over a quarter at 3 of 36 sites of Pd and 12 of 55 of Pt.", "At Sn1, Sn2, Sn3 and Sn4, a coarser mesh of k-points may change the gradient by up to a quarter, or by 0.04 × 10²¹ V/m² where it is small.", "Where the asymmetry is near 1, Vzz's sign and axis say little."]}, "run_times": {"this_property": ["Our DFT code, r²SCAN single point with electric field gradients, 2 runs (12 atoms): 27 s (768 k-points) and 29 s (400 k-points) on 16 vCPUs.", "Our DFT code, r²SCAN single point (12 atoms, 400 k-points): 82 s on 16 vCPUs (Intel Xeon).", "Together these used 37 vCPU-minutes."]}}